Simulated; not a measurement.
{"formula": "AuInGeS3", "space_group": "Cmcm", "property": "orbital make-up of the electronic states", "method": {"name": "r²SCAN, with Löwdin's projections of the states", "program": "our DFT code", "known_error": "In our tests on 61 crystals, our DFT code and VASP agreed within 0.05 eV on a centre and 1 point on a share nine times in ten, but another choice of orbitals often changes a share by 10 to 60% of itself, and typically moves a centre by 0.1 eV, or by 0.3 for an early metal's d and 0.7 for a metal's p."}, "notes": ["Our DFT code projects the states on free atoms' orbitals, made orthogonal by Löwdin's method, and our own script averages over energy, so counts and shares are approximate.", "A shell's centre is the mean energy of the middle 80% of its filled states, over all its element's atoms, and its marks are the means around their 10% and 90% points. Its count includes its share of the bonds, so a formally empty shell has one too.", "Energies are from the valence-band top, and states are counted down to −12 eV, or −17 for In 5s, In 5p, Ge 4s, Ge 4p and S 3p. A shell may have gaps between its marks, so its centre is a mean and needn't be a level. Weight in a distant band can pull a mark far out, and the centre too.", "The shares of the highest filled and the lowest empty state are means over any states that are degenerate with them. Those within 0.3 eV can differ, since a flatter band nearby can outweigh that state.", "The rest of the states lies in shells that aren't named, such as most elements' outer s, or in no orbital, as between the atoms. Most metals' empty p shells aren't projected on, so their neighbours' counts and shares take in part of that weight.", "These states are calculated without spin–orbit coupling, which would split Au 5d and In 5p."], "structure": {"cell": {"a": 3.762, "b": 13.667, "c": 10.082}, "sites": [["Au", "4c", 0, 0.3369, 0.25], ["In", "4a", 0, 0, 0], ["Ge", "4c", 0, 0.6808, 0.25], ["S", "4c", 0, 0.0597, 0.25], ["S", "8f", 0, 0.3684, 0.0223]], "relaxed_in": "r²SCAN", "starting_structure": "a calculated one from the Open Quantum Materials Database"}, "values": {"filled_shells": {"Au 5d": {"electrons_per_atom": 9.5, "centre_eV": -3.94, "lower_mark_eV": -5.5, "upper_mark_eV": -2.0}, "In 5s": {"electrons_per_atom": 0.9, "centre_eV": -6.68, "lower_mark_eV": -13.7, "upper_mark_eV": -3.3}, "In 5p": {"electrons_per_atom": 1.6, "centre_eV": null, "lower_mark_eV": null, "upper_mark_eV": -2.1}, "Ge 4s": {"electrons_per_atom": 1.8, "centre_eV": -7.04, "lower_mark_eV": -10.5, "upper_mark_eV": -0.9}, "Ge 4p": {"electrons_per_atom": 1.9, "centre_eV": null, "lower_mark_eV": null, "upper_mark_eV": -1.7}, "S 3p": {"electrons_per_atom": 4.6, "centre_eV": -3.22, "lower_mark_eV": -6.4, "upper_mark_eV": -1.1}}, "shares_within_0.3_eV_of_the_valence_band_top_percent": {"S 3p": 49, "Ge 4s": 21, "Au 5d": 15, "Ge 4p": 5, "the rest": 8}, "shares_within_0.3_eV_of_the_conduction_band_bottom_percent": {"Ge 4p": 31, "S 3p": 24, "In 5s": 14, "Au 5d": 4, "Ge 4s": 4, "In 5p": 2, "the rest": 21}, "shares_of_the_highest_filled_state_percent": {"S 3p": 50, "Ge 4s": 23, "Au 5d": 16, "Ge 4p": 4, "the rest": 7}, "shares_of_the_lowest_empty_state_percent": {"In 5s": 31, "Ge 4p": 26, "S 3p": 23, "Ge 4s": 4, "Au 5d": 2, "the rest": 15}}, "ground_state": {"method": "r²SCAN", "program": "our DFT code", "energy_above_hull_meV_per_atom": 81, "magnetic_order": "none"}, "notes_on_the_results": {"notes": ["Part of In 5p lies far down, among the s bands, which pull its lower mark down to −13.9 eV, and can pull its centre too, which comes out at −6.95 eV, so neither is given as a value.", "Part of Ge 4p lies far down, among the s bands, which pull its lower mark down to −11.2 eV, and can pull its centre too, which comes out at −4.39 eV, so neither is given as a value.", "The remaining notes are on the crystal's structure and ground state.", "At its size, the gap in r²SCAN is typically 20 to 40% too narrow, by our tests, and can be under half the real one."]}, "run_times": {"this_property": ["Our DFT code, r²SCAN single point with density of states (12 atoms, 192 k-points, 1,350-point k-mesh for the density of states): 22 s on 16 vCPUs (AMD EPYC)."]}}